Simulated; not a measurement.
{"film": "amorphous In–Zn oxide (In:Zn = 1:5)", "defect": "an oxygen vacancy", "method": "Plane-wave PAW DFT in VASP 6.6.1, with the potentials In_d, Ga_d_GW, Zn, O and H, at 450 eV, in a periodic amorphous cell of about 72 metal atoms, made self-consistent at the one k-point (¼, ¼, ¼). Each run begins with a rough one in PBEsol, which in a charged cell gives a BRMIX warning, as it starts from neutral atoms. Every run is a single point at a structure that r²SCAN relaxed in our DFT code, in a cell that a learned potential had quenched. A defect's structure is a minimum from a search about one site. It needn't be the lowest there, nor its charge the stable one. The cell has one defect for about 100 O, and a uniform background cancels any charge. Its O are matched to the perfect film's by the least movement, which also names any vacant site, and a distance from the defect is from the nearest of that site and its H. The O K edge is the absorption of X-rays by one O's 1s electron, in the dipole approximation, as the mean of three polarisations. The cell is made self-consistent, without spin, with a whole 1s electron or half of one taken from that O and from the cell, in the meta-GGA r²SCAN or LAK. With that density held, the empty levels are found at four special k-points. A line's energy is its level, plus the cost in total energy of the whole hole in the same functional, plus one constant for each method, which puts crystalline ZnO's highest peak at 537.6 eV, the median of seven published spectra, which span 1.1 eV. Lines are Gaussians, 1 eV wide at half height, and there are no vibrations or excitations of a second electron. Everything is for 528 to 548 eV. The edge is where the cross-section first reaches 0.25 Mb, the mean energy is weighted by it, and a peak is a maximum that stands out by 3% of the highest. An initial-state shift is the depth of r²SCAN's 1s level with no hole, less the mean in the perfect cell. For that, the levels of the half of the atoms that lie furthest from the defect are aligned with the perfect cell's. The O is the hydroxyl's, or at a vacancy the one within 4 Å whose level the vacancy changes most, up or down. It's compared with the O at the same site of the perfect film. A film's spectrum would be the mean over all its O. The initial-state shifts aren't corrected for the charged defect's periodic images or background. In, Ga and Zn count as bonded to O within 2.65, 2.35 and 2.5 Å, and to H within 2.45, 2.2 and 2.25, and H to O within 1.3.", "film's_making": "The film is modelled by 6 cubic, periodic and stoichiometric cells of 150 atoms, with no surface and no hydrogen of their own. A learned potential cooled each from a melt, at 30 K/ps from 1,900 to 700 K, at no pressure. Most compositions were cooled more slowly, but those like this one then tend to crystallise. 2 more of this film's cells were dropped for beginning to crystallise. r²SCAN relaxed the cells to zero pressure, though a cube keeps a shear stress of about 1 GPa, and aged them: it put a vacancy (neutral, and +2) or a proton at each O, or a hydride beside each metal atom, relaxed, undid that and relaxed again, and kept any form that was over 0.04 eV lower with no O–O or metal–metal bond. A wider search can still find lower ones. A sputtered or ALD film isn't made so, and its structure may differ.", "known_errors": "At three sites in r²SCAN with a whole hole, a 3×3×3 mesh in place of the four k-points changed the cross-section by 1% on average, and moved the edge and peaks by at most 0.1 eV, though a faint peak can come or go. No larger cell was tried, and no second code has repeated a spectrum.", "lab_check": "Six measured peaks of crystalline β-Ga₂O₃, In₂O₃ and Mg(OH)₂ were compared with our nearest ones. On the scale that we had fixed beforehand, from the highest peaks of ZnO and MgO, r²SCAN's with a whole hole were 1.0 eV off on average, or 30% of the peaks' spacing, which misses our bar of 15%. That matched different peaks of MgO, so after seeing the spectra we set the scale here on ZnO alone. On it the miss is 0.5 eV (15%) with a whole hole in either functional, which is no fresh test. Half a hole does as well on the oxides, but gives no separate first peak in the hydroxide. The heights weren't checked, and we found no measured spectrum of a film like these or of a defect.", "series": "O K edges: oxygen vacancies in amorphous In–Zn oxide (In:Zn = 1:5)", "cell": {"name": "cell 1, site 131", "atoms_with_no_defect": "In12 Zn60 O78", "side_Å": 12.31, "film's_density_g/cm³": 5.92}, "charge": "+2", "metals_about_the_vacant_site_in_the_perfect_film": "Zn4", "atoms_within_4_Å_of_the_defect_or_described_below,_by_their_numbers_in_this_cell,_xyz_in_Å": "the vacant site: 0.00 0.00 0.00; Zn 47: 1.62 -0.90 0.05; O 84: 1.74 0.45 -1.21; Zn 61: -1.05 1.50 -1.31; Zn 33: 0.45 1.69 1.56; O 83: 0.54 -2.04 1.12; O 146: -1.20 1.97 0.67; Zn 32: -0.80 -1.18 2.18; O 120: 0.14 0.42 2.98; Zn 56: -2.80 0.93 0.85; O 97: 2.70 0.31 1.50; O 93: -2.61 -0.87 1.63; O 73: -2.91 1.01 -1.10; Zn 68: 1.30 -0.02 -3.00; O 113: -0.50 0.84 -3.13; O 141: 1.54 2.92 0.59; Zn 58: -0.26 -3.55 0.12; In 4: 3.12 1.77 -0.22; O 106: -0.67 3.35 -1.82; O 128: 0.23 -3.48 -1.69; O 82: 3.23 -2.19 0.12; Zn 35: -0.74 -2.45 -2.97", "about_this_form": ["The perfect film here is a lower form of the cell, to which the search for this defect led."], "O": "atom 146", "is": "the most changed O within 4 Å", "neighbours_(and_how_many_O_each_metal_has)": "Zn at 1.90 Å (3 O), Zn at 1.92 Å (4 O), Zn at 2.01 Å (4 O), Zn at 2.04 Å (4 O)", "from_the_defect_Å": 2.4, "in_the_perfect_film": "Zn at 1.87 Å (4 O), Zn at 1.89 Å (4 O), Zn at 1.89 Å (4 O)", "moved_from_there_Å": 0.82, "initial-state_shift_in_r²SCAN_eV": -0.04, "of_which_the_change_from_the_perfect_film_eV": 0.85, "absorption_in_the_perfect_film": {"cross-section_in_Mb_at_every_0.5_eV_from_528_eV": {"r²SCAN, whole hole": "0.00 0.00 0.00 0.00 0.02 0.05 0.12 0.22 0.36 0.51 0.61 0.74 0.79 0.82 0.88 0.84 0.75 0.64 0.60 0.69 0.74 0.70 0.65 0.59 0.51 0.45 0.41 0.42 0.45 0.44 0.43 0.41 0.40 0.42 0.46 0.50 0.48 0.43 0.40 0.38 0.38", "r²SCAN, half a hole": "0.00 0.00 0.01 0.03 0.06 0.11 0.18 0.26 0.36 0.46 0.62 0.73 0.73 0.80 0.92 0.97 0.89 0.74 0.77 0.86 0.86 0.80 0.78 0.74 0.64 0.54 0.51 0.53 0.55 0.54 0.49 0.46 0.48 0.52 0.59 0.59 0.53 0.48 0.45 0.44 0.45", "LAK, whole hole": "0.00 0.00 0.00 0.01 0.02 0.06 0.14 0.24 0.38 0.52 0.60 0.72 0.77 0.81 0.86 0.80 0.72 0.61 0.58 0.69 0.72 0.68 0.63 0.57 0.50 0.43 0.39 0.40 0.41 0.41 0.41 0.39 0.38 0.40 0.44 0.49 0.47 0.43 0.40 0.38 0.38"}, "peaks_in_eV_(and_Mb)": {"r²SCAN, whole hole": "535.1 (0.88), 538.0 (0.74), 542.2 (0.45), 545.6 (0.51)", "r²SCAN, half a hole": "535.5 (0.97), 537.7 (0.87), 542.0 (0.55), 545.2 (0.61)", "LAK, whole hole": "535.0 (0.86), 537.9 (0.72), 545.6 (0.49)"}, "edge_eV": {"r²SCAN, whole hole": 531.61, "r²SCAN, half a hole": 531.46, "LAK, whole hole": 531.53}, "mean_energy_eV": {"r²SCAN, whole hole": 538.84, "r²SCAN, half a hole": 538.99, "LAK, whole hole": 538.78}}, "absorption_with_the_defect": {"cross-section_in_Mb_at_every_0.5_eV_from_528_eV": {"r²SCAN, whole hole": "0.00 0.00 0.00 0.00 0.00 0.02 0.05 0.14 0.32 0.54 0.72 0.83 0.87 0.85 0.93 0.85 0.65 0.57 0.53 0.48 0.51 0.62 0.68 0.68 0.71 0.75 0.70 0.61 0.53 0.54 0.56 0.50 0.45 0.42 0.40 0.40 0.39 0.37 0.38 0.39 0.38", "r²SCAN, half a hole": "0.00 0.00 0.00 0.00 0.02 0.05 0.11 0.22 0.36 0.51 0.65 0.80 0.88 0.97 1.04 0.92 0.80 0.71 0.60 0.55 0.61 0.68 0.71 0.74 0.83 0.88 0.82 0.71 0.69 0.74 0.69 0.62 0.57 0.52 0.49 0.47 0.44 0.44 0.46 0.45 0.43", "LAK, whole hole": "0.00 0.00 0.00 0.00 0.01 0.03 0.08 0.21 0.40 0.59 0.72 0.80 0.82 0.83 0.89 0.77 0.59 0.54 0.50 0.46 0.50 0.60 0.64 0.63 0.67 0.73 0.68 0.57 0.50 0.53 0.55 0.49 0.43 0.40 0.39 0.38 0.37 0.36 0.37 0.39 0.38"}, "peaks_in_eV_(and_Mb)": {"r²SCAN, whole hole": "535.1 (0.93), 540.5 (0.75), 542.8 (0.56)", "r²SCAN, half a hole": "534.9 (1.04), 540.5 (0.88), 542.5 (0.74)", "LAK, whole hole": "535.0 (0.89), 540.5 (0.73), 542.9 (0.55)"}, "edge_eV": {"r²SCAN, whole hole": 531.83, "r²SCAN, half a hole": 531.61, "LAK, whole hole": 531.62}, "mean_energy_eV": {"r²SCAN, whole hole": 538.95, "r²SCAN, half a hole": 539.14, "LAK, whole hole": 538.88}}, "change_from_the_perfect_film_eV": {"edge": {"r²SCAN, whole hole": 0.21, "r²SCAN, half a hole": 0.15, "LAK, whole hole": 0.09}, "mean energy": {"r²SCAN, whole hole": 0.11, "r²SCAN, half a hole": 0.15, "LAK, whole hole": 0.1}}, "run_times": ["r²SCAN ground state, with core levels and field gradients, in VASP, 2 runs (149 to 150 atoms): 296 to 401 s each on 16 vCPUs (AMD EPYC, Intel Xeon).", "r²SCAN single point with a core hole, and its absorption at that density, in VASP, 2 runs (149 to 150 atoms): 889 to 1,846 s each on 16 vCPUs (AMD EPYC, Intel Xeon).", "r²SCAN single point with half a core hole, and its absorption at that density, in VASP, 2 runs (149 to 150 atoms): 862 to 1,328 s each on 16 vCPUs (AMD EPYC, Intel Xeon).", "LAK single point with a core hole, and its absorption at that density, in VASP, 2 runs (149 to 150 atoms): 740 to 1,654 s each on 16 vCPUs (AMD EPYC).", "LAK ground state, with core levels and field gradients, in VASP, 2 runs (149 to 150 atoms): 387 to 676 s each on 16 vCPUs (AMD EPYC, Intel Xeon)."]}